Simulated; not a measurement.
{"formula": "SrVF5", "space_group": "C2/c", "property": "band gap", "method": {"name": "HSE06, without phonons or spin–orbit coupling", "program": "dft", "known_error": "In our tests on 44 magnetic insulators of 3d metals, HSE06 missed the measured gap, mostly an edge of absorption, by 0.7 eV on average, and was usually too wide."}, "notes": ["Excitations within a partly filled d shell can absorb light far below this gap.", "Coordinates of k are in the reciprocal axes of the conventional cell.", "The remaining notes are on the crystal's structure and ground state.", "r²SCAN+U can choose the wrong magnetic order, or give one to a crystal that really has none."], "structure": {"cell": {"a": 9.391, "b": 6.699, "c": 7.906, "beta": 115.07}, "sites": [["Sr", "4e", 0, 0.4508, 0.25], ["V", "4a", 0, 0, 0], ["F", "4e", 0, 0.0709, 0.25], ["F", "8f", 0.0108, 0.2859, 0.9711], ["F", "8f", 0.2212, 0.0173, 0.6133]], "relaxed_in": "r²SCAN+U (U = 1 eV on V)", "starting_structure": "a calculated one from the Alexandria database"}, "values": {"band_gap_eV": 3.67, "gap_type": "direct", "valence_top_at": "zone-boundary point k = (0.5, 0.5, 0)", "conduction_bottom_at": "zone-boundary point k = (0.5, 0.5, 0)", "least_direct_gap_eV": 3.67, "sizes_of_the_largest_moments_within_atomic_spheres_μB": {"V": 1.51}}, "ground_state": {"method": "r²SCAN+U", "program": "dft", "energy_above_hull_meV_per_atom": 21, "band_gap_eV": 1.89, "magnetic_order": "antiferromagnetic"}, "notes_on_the_results": {"notes": ["The remaining notes are on the crystal's structure and ground state.", "The crystal lies 21 meV per atom above another structure of this formula, a measured one (COD 1534687) in space group P2_1/c."]}, "run_times": {"this_property": ["HSE06 single point with band energies (14 atoms, 36 k-points, bands at 4 k-points, spin-polarised): 51 s on 16 vCPUs (AMD EPYC)."]}}